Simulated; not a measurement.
{"formula": "HfNb3Ga2C2", "space_group": "P3m1", "property": "Bader charges", "method": {"name": "r²SCAN, with Bader's analysis of the density", "program": "our DFT code", "known_error": "In our tests on over 100 crystals, our DFT code's and VASP's mean charges of an element differed by 0.01 e in the median, and by about 0.3 e at most, in perchlorates, where our DFT code's match a calculation with all the electrons."}, "notes": ["Sites are numbered by element in the order of the structure's list, and are given only where an element's atoms differ by 0.05 e or more.", "A Bader charge is not an oxidation state: in a salt it's usually smaller, and in an alloy it also counts how the atoms share the space.", "Our own script averages the atoms' charges, and gives any maximum of the density on a bond between two like atoms of a non-metal or metalloid to those atoms.", "Electrons between the atoms, as in an electride, count as an atom's unless the density has a maximum there.", "The values leave out spin–orbit coupling."], "values": {"mean_charges_e": {"Hf": 1.61, "Nb": 1.28, "Ga": -0.78, "C": -1.95}, "charges_of_unlike_sites_e": {"Ga1": -0.7, "Ga2": -0.86, "C1": -1.87, "C2": -2.03}, "mean_basin_volumes_Å3": {"Hf": 13.2, "Nb": 13.8, "Ga": 20.2, "C": 11.7}}, "structure": {"cell": {"a": 3.164, "c": 13.674}, "sites": [["Hf", "1a", 0, 0, 0], ["Nb", "1a", 0, 0, 0.323], ["Nb", "1b", "1/3", "2/3", 0.5002], ["Nb", "1b", "1/3", "2/3", 0.8159], ["Ga", "1a", 0, 0, 0.6577], ["Ga", "1b", "1/3", "2/3", 0.1655], ["C", "1c", "2/3", "1/3", 0.4113], ["C", "1c", "2/3", "1/3", 0.9062]], "relaxed_in": "r²SCAN", "starting_structure": "a calculated one, made by putting other elements into a structure from the Materials Project or the Crystallography Open Database and relaxing it with the learned potential PET-OMat"}, "ground_state": {"method": "r²SCAN", "program": "our DFT code", "energy_above_hull_meV_per_atom": 11, "magnetic_order": "none"}, "run_times": {"this_property": ["Our DFT code, r²SCAN single point with Bader charges (8 atoms, 972 k-points): 20 s on 4 vCPUs (AMD EPYC)."]}}